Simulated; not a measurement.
{"formula": "HgCd2O3", "space_group": "R-3m", "property": "point defect", "of": {"defect": "Hg vacancy"}, "method": {"name": "HSE06 supercell at one k-point, with the atoms held where r²SCAN left them after a search in PBEsol, and corrected for its size", "program": "VASP 6.6.1, with our DFT code for the band gap and the permittivities, and pydefect 0.10.1 for the correction", "known_error": "This sort of defect wasn't checked systematically, but donors' levels deeper than 0.1 eV were 0.3 eV from measured ones on average, and anion vacancies' 0.5 eV."}, "notes": ["Charges from +2 to −2 were calculated, in a supercell of 54 atoms whose images lie 10.3 Å apart. There, at one mean-value k-point, away from Γ, VASP relaxed 23 defect structures with PBEsol, and then, with r²SCAN, the best at each charge that the defect held. A relaxation stops, often at its first step in the second functional, once it is predicted to gain under 4 meV more in the first or 8 meV in the second, and that gain is counted. One that runs out of steps may have up to 50 meV left. The size correction (after Kumagai and Oba) uses a static permittivity of 11.8 to 12.6 by axis.", "Each charge's spin was chosen at a k-point that splits degenerate levels, and in PBEsol unless another came close there, so a higher one may be the true one. Only the nearest neighbours are listed, so longer bonds may be left out.", "The remaining notes are on the crystal's structure and ground state.", "The gap of an oxide of Zn, Cd, In or tetravalent Sn in r²SCAN is often half the real one."], "caution": "Some of these results are doubtful; see the notes after them.", "values": {"host_band_gap_eV": 1.31, "stable_charges": [2, 1, 0], "further_charges_may_be_stable": true, "transition_levels": [{"charges": "+2/+1", "above_valence_band_eV": 0.16, "below_conduction_band_eV": 1.16}, {"charges": "+1/0", "above_valence_band_eV": null, "below_conduction_band_eV": null}]}, "structure": {"cell": {"a": 3.42, "c": 26.827}, "sites": [["Hg", "3a", 0, 0, 0], ["Cd", "6c", 0, 0, 0.2161], ["O", "3b", 0, 0, 0.5], ["O", "6c", 0, 0, 0.0736]], "relaxed_in": "r²SCAN", "starting_structure": "a calculated one from the Alexandria database"}, "ground_state": {"method": "r²SCAN", "program": "our DFT code", "energy_above_hull_meV_per_atom": 7, "magnetic_order": "none"}, "notes_on_the_results": {"notes": ["VASP then ran HSE06 on three of the defect's structures and on the perfect cell, with the atoms held. Those are the states that were stable in r²SCAN or might become so, and the hybrid hasn't tested any other charge. The valence-band top is the perfect cell's highest level, moved by r²SCAN's step from its k-point to the true top, and the gap of 1.3 eV is HSE06's by our DFT code. These values leave out spin–orbit coupling, which widens the ground state's gap by 0.03 eV.", "As the Fermi level rises through the gap, the defect's charge goes from +2 to +1, then 0. (+2/+1) lies 0.16 eV above the valence-band top and 1.16 eV below the conduction-band bottom. (+1/0) isn't settled: at a charge of 0, a further electron may well be held like the one before it, but this method can't show by how much. It isn't known whether the defect can turn negative.", "Counting from the valence-band top, the study from r²SCAN's energies, in the same gap, has (+2/+1) at 0.35 eV; (+1/0) not settled.", "At a charge of +1, with one unpaired electron and 96% of the atoms' spin on two O, one O atom nearby moves 2.4 Å, into the empty site, and then has 1 O at 1.35 Å. At a charge of +2, with two unpaired electrons and 93% of the atoms' spin on two O, one O atom nearby moves 2.3 Å, into the empty site, and then has 1 O at 1.24 Å.", "At a charge of +2, HSE06 leaves a force of 1.7 eV/Å, net of any in the perfect cell, on an atom, so that state might gain up to some tenths of an eV by relaxing.", "At a charge of 0 or above, the vacancy's holes can bond the anions around it in many ways. So further starting structures brought those anions together, or moved one towards the empty site. The most promising new structures, if any, were also relaxed in r²SCAN, and count where it finds them clearly lower. A still lower one isn't ruled out. That near the valence-band top, and at so high a charge, (+2/+1) may not lie in the gap at all, given the error of the correction for the cell's size.", "These further numbers aren't settled. By HSE06's own states, at +2, +1 and 0, (+1/0) lies 0.38 eV inside the conduction band."]}, "run_times": {"this_property": ["Our DFT code, r²SCAN single point (6 atoms, 98 k-points): 15 s on 4 vCPUs (Intel Xeon).", "Our DFT code, HSE06 single point with band energies, 2 runs (6 atoms, 169 k-points): 24 s (bands at 1 k-point) and 40 s (bands at 3 k-points) on 16 vCPUs (AMD EPYC).", "Our DFT code, r²SCAN single point with band energies (6 atoms, 432 k-points, bands at 4 k-points): 6 s on 4 vCPUs (AMD EPYC).", "Our DFT code, r²SCAN DFPT Γ-point phonons, permittivity and Born charges with their ground state (6 atoms, 512 k-points, 1,352-point k-mesh for the density and further k-points of its own for the field's response): 15 min on 4 vCPUs (Intel Xeon Platinum 8488C).", "pydefect, finite-size charge corrections, 24 runs: 2 to 3 s each on 4 vCPUs, summing to 51 s.", "Its runs, timed or not, include those on the perfect crystal, and the semilocal search for the defect's structures."]}}